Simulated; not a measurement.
{"defect": "a vacancy of O", "passivant": "H", "place": "2.7 Å into the amorphous Al₂O₃ from interface 1, the Ga face, (0001), of Al₀.₂₅Ga₀.₇₅N under Al₂O₃", "stack": "Al₂O₃ on Al₀.₂₅Ga₀.₇₅N(0001)", "series": ["the passivants of one O vacancy (at O234, a vacancy of O) in a stack of Al₂O₃ on Al₀.₂₅Ga₀.₇₅N(0001), by the passivant", "H at the O vacancy of amorphous Al₂O₃ in a stack of Al₂O₃ on Al₀.₂₅Ga₀.₇₅N(0001), by its depth at interface 1, the Ga face, (0001), of Al₀.₂₅Ga₀.₇₅N under Al₂O₃"], "model": "The clean cell has 285 atoms and is 11.5 × 11.5 Å in the plane. It repeats 13 Å of Al₀.₂₅Ga₀.₇₅N and 11 Å of amorphous Al₂O₃, with no vacuum. The cell is a periodic stack of 13 Å of Al₀.₂₅Ga₀.₇₅N(0001), at GaN's r²SCAN lattice in the plane, and 11 Å of amorphous Al₂O₃, of about 3.2 g/cm³. The alloy's Al atoms lie at random, while its band edges are those of an ordered crystal. The channel's two faces have 12 N–Al, 10 Ga–O, 4 Al–O, 3 N–H and 1 Ga–H bonds. The film has just enough oxygen to close every shell. The learned potentials NEP89 and PET-MAD melted the film and cooled it over about 110 ps, with restraints that kept the faces' chosen bonds, the layers and a small dipole, and hindered its crystallising. It was chosen from several such quenches for a clean gap and a weak field in the channel, in r²SCAN, as Al₂O₃ on GaN(0001), whose elements were then changed. r²SCAN made and undid 24 defects in it, to let it settle, and relaxed its atoms and its period. A real interface has many local structures, and this is only one model. The disorder of so small a cell leaves a built-in field of about 0.6 V/nm in the film, in HSE06, which shifts its levels with depth. The Al₂O₃ has partly ordered, following the crystal, with its O in five planes, so it is no true glass, though its band edges are taken as the glass's.", "method": "Plane-wave PAW DFT in our DFT code, with waves that fade out about a cutoff of 510 eV and end at 561, the one k-point (¼, ¼, ¼) and 0.01 eV of Gaussian smearing. The meta-GGA r²SCAN and the screened hybrid HSE06 each relaxed all the atoms, at a fixed lattice. The learned potential PET-MAD, which knows no charge, relaxed 54 starts of the bare defect and 92 with the passivant, and proposed their forms. Rough neutral single points, and then the relaxed states' orbitals, suggested which charges could be stable with the Fermi level between about -0.4 and 5.0 eV on HSE06's scale below. No charge past ±4 was tried, nor past ±2 in a cell that differs from the clean one only by an O atom or an added H. r²SCAN relaxed the likeliest forms, and any that were built by rule, with the charge +2, +1 or 0 when bare and +3, +1 or 0 with the passivant. In each charge that the bare defect or the passivated one held, it also relaxed any new form among the lowest two that another learned potential found from those forms and 32 or more distortions. For the bare and the passivated defect that search had two rounds, whose starts and forms are counted together, repeats included. The second had more and other distortions, and handed up to twice as many forms to r²SCAN. In the end each charge's Gaussian was moved across the layers from the defect's centre, by its fitted dipole over that charge and by 4 Å at most. The dipole was fitted again there, and that correction is the one used unless it gave a lower energy. The forms were then ranked again. HSE06 relaxed the lowest of them, and further starts. Each charge's lowest state was then solved again with a free spin and a search for lower electronic states. A charge counts only if it stays at the defect, and its periodic images are removed by this study's own solution of Komsa and Pasquarello's model for layered dielectrics. The single points are only of the charges that HSE06 holds. So small a cell can't show a shallow level. A layer's band edges are calculated apart, in the same functional on a k-mesh, and lined up by the potential at its inner atoms. They are the bulk material's, and lack a thin layer's confinement, though a monolayer's are those of the lone sheet. A crystal's have r²SCAN's shift from spin–orbit coupling, which nothing else has, and a glass's lie in the tails of its bands. No energy has vibrations or temperature.", "known_errors": "Against 10 measured activation energies of H₂'s reaction with dangling bonds and of the H's loss, with zero-point terms, HSE06 was 0.35 eV off on average (16% of their size). That missed our marks, but beat predicting no change between like cases. The others' mean misses were: HISS 0.36 eV (17%), r²SCAN 0.39 eV (18%). At the Si and Ge of a channel, its barriers counted from H₂ in the gas were on average 0.33 eV too low (21%), and its energies to free an H atom 0.48 eV too high (18%). Some of the measured barriers count from H₂ dissolved in the oxide, which could move that first error by 0.1 eV (6%) either way. Those are all in Si, SiGe, SiC or SiO₂, and no other material's, passivant's or step's energy was checked. r²SCAN's anharmonic X–H stretches were on average 2.6% from 12 measured ones, some of them on free surfaces. That failed our check, as it did no better between like cases than predicting no change. Against 10 measured levels of dangling bonds at Si and SiC under SiO₂, HSE06 was 0.58 eV off on average (28% of the gap). That failed our check, as it did no better between like cases than predicting no change. On Si its +1/0 levels were on average 0.31 eV too low (28%), and its 0/−1 levels 0.13 eV too high (12%). On SiC those of a C adatom over a second-layer C, which may not be the measured centre, were 2.01 eV too high (62%). On the hollow site, which was tried afterwards, its +1/0 level was 0.43 eV too low (13%), and its 0/−1 level 0.92 eV too high (28%). Against 46 measured levels of main-group defects in bulk crystals, placed in the middle of such stacks' channels, HSE06 gave a value for 43, and was 0.13 eV off on average (7% of the gap). That missed our marks, but beat predicting no change between like cases. Against 24 measured levels of transition metals placed likewise, HSE06 was 0.18 eV off on average (13% of the gap). That passed our check. Against 9 measured levels in insulators, which are less surely assigned, HSE06 gave a value for 7, and was 0.54 eV off on average (8% of the insulator's calculated gap), mostly too low. That missed our marks, but beat predicting no change between like cases. Against 36 measured valence offsets at insulators, HSE06 was 0.73 eV off on average (36% of their size), mostly too low. That missed our marks, but beat predicting no change between like cases. HSE06's isotropic hyperfine couplings were a median of 22% from 9 measured ones. That missed our marks, but beat predicting no change between like cases. This stack's HSE06 barrier for holes from Al₀.₂₅Ga₀.₇₅N into amorphous Al₂O₃, at its (0001) face, is 0.77 eV (77%) under the median of 2 laboratories' measurements. This stack's HSE06 barrier for electrons from Al₀.₂₅Ga₀.₇₅N into amorphous Al₂O₃, at its (0001) face, is 0.64 eV (30%) under one laboratory's measurement. A 4×4 k-mesh moved r²SCAN's formation energies of seven defects by up to 0.03 eV (about 1%) in a stack on Si that is 12 Å wide, and a Si vacancy's by 0.18 eV (about 5%) in one of 11 Å. The search for forms had one round unless the method says two, and it can miss a lower one, above all in a glass. After one round, a harder search put some charge over 0.1 eV lower in r²SCAN in 18 of 70 random defects, by 0.55 eV on average (19% of those formation energies) and up to 1.3. After two, a third round did so in 8 of 50 others, by 0.47 eV on average (23% of those formation energies) and up to 1.0. A state with fewer than two unpaired electrons had our DFT code's light search for lower electronic states, and its standard one lowered none of 180 such states. In 139 defects, VASP's r²SCAN levels on the same structures differed by 0.02 eV on average (0.8% of the first layer's HSE06 gap). In 73 cases drawn at random, a wider search from another seed found a passivated form over 0.1 eV lower in r²SCAN for 21, by up to 3.44 eV (74% of its binding energy). In 69 cases, VASP's r²SCAN binding energy on the same structures differed by 0.03 eV on average (0.5%).", "notes": ["In HSE06's charge +3 the passivant has left the vacancy's neighbours, and bonds only to O164. That charge's energies and levels are those of the open vacancy with the passivant beside it.", "The lone interstitial: In HSE06's charge +1 it brings the new bonds Al173–O243 and O263–H286. In HSE06's charge −1 it brings the new bonds Al173–O243, Al192–O263 and Al252–H286.", "Bare: In HSE06 these atoms have left their sites in the clean stack, by up to 2.3 Å: in charge 0, Al189 and Al276. The energies and levels of such a charge include that rearrangement.", "Bare: No vacancy was annealed. An ionic glass can close up around an ionised one, so charge +2 may reach lower forms, which would raise its levels. In two bulk cells of amorphous IGZO, anneals gained 0.5 to 0.9 eV, though much of that may have been the glass's own ageing.", "Bare: The defect may have further levels in its own layer's wider gap, since a charge whose orbital lies in the bands of Al₀.₂₅Ga₀.₇₅N can't be kept on it here.", "Bare: At a level outside the gap of Al₀.₂₅Ga₀.₇₅N, one of the two charges would in time give its carrier to those bands. It stays at the defect here, since this thin cell's gap is wider or its own atoms hold it.", "With the passivant: The defect may have further levels in its own layer's wider gap, since a charge whose orbital lies in the bands of Al₀.₂₅Ga₀.₇₅N can't be kept on it here.", "With the passivant: In charge +3 it lies 1.1 Å into the amorphous Al₂O₃ from interface 1, the Ga face, (0001), of Al₀.₂₅Ga₀.₇₅N under Al₂O₃."], "conventions": "Edges, levels and orbitals count from each functional's own valence edge of Al₀.₂₅Ga₀.₇₅N, where that layer comes nearest to the bare defect, though a lone interstitial inside that layer counts from the edge at its own place. A built-in field makes that edge vary with depth, which moves any energy that changes the charge. A binding energy is what it takes to remove the passivant, and a reaction energy is negative where passivation gives energy off. An energy at an edge or at mid-gap has the Fermi level there in Al₀.₂₅Ga₀.₇₅N, and each defect in its lowest held charge. Atoms keep their numbers in the clean stack, added ones follow those, and z runs across the layers. Each near atom is at its periodic image nearest the defect, so a bond may cross the cell's edge. An IAO charge is an atom's charge in our DFT code's intrinsic atomic orbitals.", "band_edges_eV": {"HSE06": {"Al₀.₂₅Ga₀.₇₅N": {"valence": 0.0, "conduction": 3.71}, "amorphous Al₂O₃": {"valence": -0.44, "conduction": 5.0}}, "HISS": {"Al₀.₂₅Ga₀.₇₅N": {"valence": 0.0, "conduction": 4.6}, "amorphous Al₂O₃": {"valence": -0.65, "conduction": 5.86}}, "TASK": {"Al₀.₂₅Ga₀.₇₅N": {"valence": 0.0, "conduction": 3.67}, "amorphous Al₂O₃": {"valence": -0.29, "conduction": 5.83}}, "r²SCAN": {"Al₀.₂₅Ga₀.₇₅N": {"valence": 0.0, "conduction": 2.89}, "amorphous Al₂O₃": {"valence": -0.17, "conduction": 4.2}}, "G₀W₀ from HSE06, in the bulk crystal, on HSE06's scale, with no like correction to the defect's levels": {"known_error": "G₀W₀'s edges aren't shown to be better than the hybrids'. It has no vertex terms or vibrations, its gap of Si is 1.41 eV, or 26% over the 1.12 measured at room temperature, and a start from r²SCAN made seven crystals' gaps 6 to 15% narrower.", "Al₀.₂₅Ga₀.₇₅N": {"valence": -0.83, "conduction": 3.65}}}, "binding_energy_eV": {"against a free H atom": {"with both in charge +1": {"HSE06": 3.54, "HISS": 3.69, "r²SCAN": 3.58}, "at the valence edge": {"HSE06": 3.71, "HISS": 4.22, "r²SCAN": 3.1}, "at mid-gap": {"HSE06": 1.85, "HISS": 1.92, "r²SCAN": 1.66}, "at the conduction edge": {"HSE06": 2.36, "HISS": 2.03, "r²SCAN": 2.81}}, "against interstitial H, as found at one place 4.8 Å into the amorphous Al₂O₃": {"at the valence edge, where HSE06 gives that the charge +1": {"HSE06": -1.26, "r²SCAN": -1.27}, "at mid-gap, where HSE06 gives that the charge +1": {"HSE06": -1.26, "r²SCAN": -1.27}, "at the conduction edge, where HSE06 gives that the charge −1": {"HSE06": 0.21, "r²SCAN": 0.83}}}, "reaction_energy_at_mid-gap_eV": {"exchanging atoms with H₂ molecules": {"HSE06": 0.41, "HISS": 0.34, "r²SCAN": 0.68}}, "effect on the gap of Al₀.₂₅Ga₀.₇₅N": {"bare, it has a deep level in the gap; with the passivant, it has a deep level in the gap, but in charge +3 the passivant has left the vacancy": ["HSE06", "HISS", "TASK", "r²SCAN"]}, "lowest_held_charges_as_the_Fermi_level_rises_through_that_gap": {"bare": {"HSE06": ["+2", "0"], "HISS": ["+2", "0"], "TASK": ["+2", "0"], "r²SCAN": ["+2", "0"]}, "passivated": {"HSE06": ["+3", "+1"], "HISS": ["+3", "+1"], "TASK": ["+3", "+1"], "r²SCAN": ["+3", "+1"]}}, "charge_transition_levels_eV": {"bare": {"+2/+1, which are never the lowest together in HSE06": {"HSE06": 4.21, "HISS": 4.82, "TASK": 3.94, "r²SCAN": 3.59}, "+2/0": {"HSE06": 3.37, "HISS": 3.88, "TASK": 3.27, "r²SCAN": 2.86}, "+1/0, which are never the lowest together in HSE06": {"HSE06": 2.54, "HISS": 2.94, "TASK": 2.61, "r²SCAN": 2.13}}, "passivated": {"+3/+1": {"HSE06": 2.19, "HISS": 2.68, "TASK": 1.55, "r²SCAN": 1.56}}}, "agreement_of_the_functionals": {"spread_of_the_binding_energy_at_mid-gap": "0.26 eV, or 14% of HSE06's binding energy", "all_give_the_reaction_with_the_elements_one_sign": true}, "bare_at_mid-gap_in_HSE06": [{"charge": "+2", "net_spin_moment_mu_B": 0, "atoms": [{"atom": "Al276", "bonds_angstrom": {"O153": 1.764, "O154": 1.783, "O206": 1.802, "O217": 1.837}, "bond_angles_degrees": [83.4, 96.9, 109.5, 114.8, 119.2, 127.9], "iao_charge": 1.38, "iao_charge_in_the_clean_stack": 1.38}, {"atom": "Al189", "bonds_angstrom": {"O261": 1.754, "O267": 1.803, "O246": 1.818, "O164": 1.835, "O233": 2.136}, "iao_charge": 1.28, "iao_charge_in_the_clean_stack": 1.25}, {"atom": "Al209", "bonds_angstrom": {"O239": 1.783, "O181": 1.843, "O217": 1.851, "O233": 1.873, "O261": 1.893}, "iao_charge": 1.31, "iao_charge_in_the_clean_stack": 1.32}, {"atom": "Al196", "bonds_angstrom": {"O181": 1.752, "O152": 1.802, "O153": 1.815, "O163": 1.824}, "bond_angles_degrees": [101.9, 104.1, 106.4, 108.6, 113.7, 120.8], "iao_charge": 1.35, "iao_charge_in_the_clean_stack": 1.34}, {"atom": "Al253", "bonds_angstrom": {"O191": 1.755, "O180": 1.769, "O268": 1.771, "O246": 1.806}, "bond_angles_degrees": [101.4, 105.7, 109.5, 109.9, 111.0, 118.1], "iao_charge": 1.35, "iao_charge_in_the_clean_stack": 1.31}, {"atom": "O261", "bonds_angstrom": {"Al189": 1.754, "Al199": 1.822, "Al209": 1.893}, "bond_angles_degrees": [94.4, 117.2, 148.2], "iao_charge": -0.89, "iao_charge_in_the_clean_stack": -0.91}, {"atom": "O267", "bonds_angstrom": {"Al189": 1.803, "Al262": 1.902, "Al211": 1.971}, "bond_angles_degrees": [83.9, 95.1, 144.5], "iao_charge": -0.88, "iao_charge_in_the_clean_stack": -0.86}, {"atom": "Al275", "bonds_angstrom": {"O151": 1.849, "O165": 1.869, "O176": 1.907, "O154": 1.941, "O197": 2.007}, "iao_charge": 1.31, "iao_charge_in_the_clean_stack": 1.29}], "distances_across_the_defect_angstrom": {"Al189–Al209": 2.68, "Al209–Al196": 3.02, "Al276–Al196": 3.18, "Al276–Al209": 3.25, "Al276–Al189": 3.57, "Al189–Al196": 4.1}, "new_bonds_angstrom": {"Al209–O261": 1.89, "O217–Al276": 1.84}, "broken_bonds_angstrom": {"Al253–O261": 2.96, "O267–Al275": 2.48}, "largest_move_of_a_host_atom_angstrom": {"within 5 Å": 1.27, "beyond": 0.26}, "included_correction_for_periodic_images_eV": 0.48}], "passivated_in_HSE06": [{"charge": "+3", "net_spin_moment_mu_B": 0, "atoms": [{"atom": "H286", "bonds_angstrom": {"O164": 0.978}, "iao_charge": 0.37}, {"atom": "O164", "bonds_angstrom": {"H286": 0.978, "Al211": 1.976, "Ga149": 2.02}, "bond_angles_degrees": [92.5, 95.5, 120.4], "iao_charge": -0.7, "iao_charge_in_the_clean_stack": -0.84}, {"atom": "Al189", "bonds_angstrom": {"O261": 1.73, "O246": 1.755, "O267": 1.756, "O233": 1.858}, "bond_angles_degrees": [89.3, 89.5, 93.6, 104.6, 114.5, 140.8], "iao_charge": 1.31, "iao_charge_in_the_clean_stack": 1.25}, {"atom": "Al253", "bonds_angstrom": {"O191": 1.733, "O180": 1.767, "O268": 1.769, "O246": 1.822}, "bond_angles_degrees": [98.5, 103.8, 105.3, 113.1, 114.7, 118.3], "iao_charge": 1.35, "iao_charge_in_the_clean_stack": 1.31}, {"atom": "O261", "bonds_angstrom": {"Al189": 1.73, "Al199": 1.828, "Al209": 1.92}, "bond_angles_degrees": [91.0, 123.5, 145.4], "iao_charge": -0.88, "iao_charge_in_the_clean_stack": -0.91}, {"atom": "O267", "bonds_angstrom": {"Al189": 1.756, "Al211": 1.891, "Al262": 2.003}, "bond_angles_degrees": [87.8, 97.2, 145.8], "iao_charge": -0.88, "iao_charge_in_the_clean_stack": -0.86}, {"atom": "Al275", "bonds_angstrom": {"O151": 1.818, "O165": 1.867, "O176": 1.908, "O197": 1.973, "O154": 1.976}, "iao_charge": 1.31, "iao_charge_in_the_clean_stack": 1.29}], "new_bonds_angstrom": {"O164–H286": 0.98, "O198–Al257": 2.07, "Al209–O261": 1.92, "O217–Al276": 1.84}, "broken_bonds_angstrom": {"O164–Al189": 2.36, "Al253–O261": 3.09, "O267–Al275": 2.65}, "largest_move_of_a_host_atom_angstrom": {"within 5 Å": 1.26, "beyond": 0.55}, "included_correction_for_periodic_images_eV": 1.03, "near_atoms_angstrom": {"O261": [-1.12, -1.18, 0.37], "O217": [1.18, 0.7, 1.11], "Al209": [0.3, -0.83, 1.61], "Al189": [-1.82, 0.37, 0.69], "Al276": [1.65, 1.06, -0.63], "H286": [-0.69, 1.33, -1.43], "O153": [1.49, -0.39, -1.62], "O164": [-1.54, 0.88, -1.6], "O181": [1.41, -2.01, 0.78], "O267": [-1.46, 2.08, 0.53], "O233": [-1.02, 0.36, 2.36], "Al196": [1.26, -2.07, -0.96], "O154": [0.86, 2.47, -1.39], "O163": [-0.33, -2.55, -1.72], "Al199": [-1.88, -2.42, -0.74], "O206": [3.31, 0.81, -0.04], "Al262": [-1.28, 2.14, 2.53], "Al211": [-2.58, 2.43, -0.95], "O246": [-3.45, 0.32, 1.34], "Ga149": [-1.22, 0.63, -3.58], "Al275": [-0.11, 4.03, -0.66], "O268": [-2.34, -1.66, 3.08], "O165": [-1.61, 3.66, -1.7], "Al253": [-3.73, -1.35, 2.03], "O197": [1.4, 4.37, 0.57], "O180": [-3.94, -2.36, 0.59], "O176": [-1.3, 4.83, 0.6], "O151": [0.52, 5.48, -1.56], "O191": [-5.19, -1.02, 2.9]}}, {"charge": "+1", "net_spin_moment_mu_B": 0, "atoms": [{"atom": "H286", "bonds_angstrom": {"Al189": 1.686, "Al276": 1.824, "Al209": 1.874}, "bond_angles_degrees": [97.3, 104.2, 134.8], "iao_charge": -0.28}], "new_bonds_angstrom": {"Al189–H286": 1.69, "Al209–H286": 1.87, "O217–Al276": 1.94, "Al276–H286": 1.82}, "largest_move_of_a_host_atom_angstrom": {"within 5 Å": 0.89, "beyond": 0.19}, "included_correction_for_periodic_images_eV": 0.12}], "hydrogen's_vibrations_in_r²SCAN": {"charge": "+3", "stretches_with_only_that_bond's_atoms_moving_per_cm": [{"bond": "O164–H286", "length_angstrom": 0.983, "with_H": {"harmonic": 3402, "anharmonic_fundamental": 3140}, "with_D": {"harmonic": 2476, "anharmonic_fundamental": 2339}}], "harmonic_modes_of_its_H_with_all_other_atoms_held_per_cm": [901, 1154, 3304], "their_zero_point_energy_eV": {"H": 0.332, "D": 0.235}}, "higher_forms_with_the_passivant": {"charge +3": {"HSE06": [{"eV_higher": 0.25, "net_spin_moment_mu_B": 0, "new_bonds_angstrom": {"O153–H286": 0.97, "Al196–O225": 1.82, "Al209–O261": 1.9, "O217–Al276": 1.82}, "broken_bonds_angstrom": {"O153–Al196": 2.78, "Al253–O261": 2.97, "O267–Al275": 2.52}}], "r²SCAN": [{"eV_higher": 0.25, "net_spin_moment_mu_B": 0, "new_bonds_angstrom": {"O153–H286": 0.97, "Al196–O225": 1.83, "Al209–O261": 1.9, "O217–Al276": 1.82}, "broken_bonds_angstrom": {"O153–Al196": 2.73, "Al253–O261": 2.99, "O267–Al275": 2.5}}, {"eV_higher": 0.4, "net_spin_moment_mu_B": 0, "new_bonds_angstrom": {"O181–H286": 0.97, "Al209–O261": 1.87, "O217–Al276": 1.86}, "broken_bonds_angstrom": {"O181–Al252": 2.48, "Al253–O261": 3.08, "O267–Al275": 2.52}}, {"eV_higher": 0.46, "net_spin_moment_mu_B": 0, "new_bonds_angstrom": {"O160–Al189": 1.87, "Al209–O261": 1.93, "O217–Al276": 1.84, "O267–H286": 0.96}, "broken_bonds_angstrom": {"Al189–O233": 3.3, "Al189–O267": 3.1, "Al253–O261": 2.89}}, {"eV_higher": 0.49, "net_spin_moment_mu_B": 0, "new_bonds_angstrom": {"Al209–O261": 1.9, "O217–Al276": 1.87, "O267–H286": 0.99}, "broken_bonds_angstrom": {"Al189–O233": 2.47, "Al211–O267": 2.64, "Al253–O261": 2.95, "O267–Al275": 2.59}}, {"eV_higher": 0.74, "net_spin_moment_mu_B": 0, "new_bonds_angstrom": {"O157–Al276": 1.85, "Al209–O261": 1.87, "O217–H286": 1.0}, "broken_bonds_angstrom": {"O157–Al200": 2.66, "Al211–O267": 2.75, "Al253–O261": 2.9}}]}, "charge +1": {"r²SCAN": [{"eV_higher": 0.38, "net_spin_moment_mu_B": 0, "new_bonds_angstrom": {"Al178–O217": 1.95, "Al189–H286": 1.78, "Al209–O261": 1.87, "Al209–H286": 1.81, "O217–Al276": 1.89, "Al276–H286": 1.76}, "broken_bonds_angstrom": {"Al209–O217": 2.97, "Al253–O261": 2.44}}, {"eV_higher": 0.46, "net_spin_moment_mu_B": 0, "new_bonds_angstrom": {"O157–Al276": 1.85, "Al189–H286": 1.69, "Al209–H286": 1.75}, "broken_bonds_angstrom": {"O157–Al200": 2.81}}, {"eV_higher": 1.47, "net_spin_moment_mu_B": 0, "new_bonds_angstrom": {"O152–Al230": 2.24, "O153–Al209": 1.8, "O164–Al276": 1.79, "O181–Al189": 1.95, "Al189–O217": 1.78, "Al189–O239": 1.79, "Al196–O225": 1.97, "O206–Al209": 1.78, "Al209–Al276": 2.43, "O261–H286": 1.0, "O267–Al276": 1.84}, "broken_bonds_angstrom": {"O153–Al276": 3.32, "O164–Al189": 4.22, "Al189–O246": 3.61, "Al189–O267": 3.54, "O206–Al276": 3.7, "Al209–O233": 4.02, "Al209–O239": 3.95, "O237–Al262": 2.69, "Al253–O261": 2.74}}, {"eV_higher": 1.58, "net_spin_moment_mu_B": 0, "new_bonds_angstrom": {"O152–Al230": 2.25, "O153–Al209": 1.8, "O164–Al276": 1.79, "O181–Al189": 2.01, "Al189–O217": 1.82, "Al189–O239": 1.81, "Al196–O225": 1.96, "O206–Al209": 1.78, "Al209–Al276": 2.45, "O246–H286": 0.97, "O267–Al276": 1.84}, "broken_bonds_angstrom": {"O153–Al276": 3.29, "O164–Al189": 4.18, "Al189–O246": 3.54, "Al189–O267": 3.49, "O206–Al276": 3.69, "Al209–O233": 4.02, "Al209–O239": 3.88, "O237–Al262": 2.61}}, {"eV_higher": 1.83, "net_spin_moment_mu_B": 0, "new_bonds_angstrom": {"O152–Al230": 2.29, "O153–Al209": 1.75, "O164–Al276": 1.78, "O181–Al189": 1.85, "Al189–O217": 1.97, "Al189–O239": 1.81, "Al196–O225": 1.97, "O206–Al209": 1.77, "Al209–Al276": 2.43, "O217–H286": 0.97, "O246–Al262": 2.13, "O267–Al276": 1.81}, "broken_bonds_angstrom": {"O153–Al276": 3.37, "O164–Al189": 4.19, "O181–Al252": 2.7, "Al189–O246": 3.49, "Al189–O267": 3.63, "O206–Al276": 3.7, "Al209–O217": 2.47, "Al209–O233": 4.08, "Al209–O239": 4.09, "O237–Al262": 2.75}}, {"eV_higher": 2.19, "net_spin_moment_mu_B": 0, "new_bonds_angstrom": {"O153–Al209": 1.86, "O153–H286": 0.97, "O164–Al276": 1.78, "Al189–O217": 1.8, "Al189–O239": 1.79, "Al196–O225": 1.82, "O206–Al209": 1.79, "Al208–O237": 2.26, "Al209–Al276": 2.46, "O267–Al276": 1.85}, "broken_bonds_angstrom": {"O153–Al196": 2.47, "O153–Al276": 3.23, "O164–Al189": 4.22, "Al189–O246": 3.38, "Al189–O267": 3.51, "O206–Al276": 3.7, "Al209–O233": 4.03, "Al209–O239": 3.74, "O237–Al262": 2.97}}]}}, "charges_tried_and_not_held_with_the_passivant": {"r²SCAN": {"0": "an electron lay in the stack's own empty states, wholly or in part"}}, "run_times": ["r²SCAN relaxation in our DFT code, 50 runs (284 to 286 atoms): 55 to 1,652 s each on 16 vCPUs (AMD EPYC, Intel Xeon, Intel Xeon 6975P-C).", "search of the defect's forms with the learned potential PET-MAD, 6 runs (284 to 286 atoms): 314 to 514 s each on 16 vCPUs (Intel Xeon).", "r²SCAN single point with a search for lower states in our DFT code, 6 runs (284 to 286 atoms): 111 to 253 s each on 16 vCPUs (AMD EPYC, Intel Xeon).", "r²SCAN rough single points on the proposed forms in our DFT code, 13 runs (284 to 286 atoms): 71 to 282 s each on 16 vCPUs (AMD EPYC, AMD EPYC 9755, Intel Xeon, Intel Xeon 6975P-C).", "relaxations with a learned potential, and not DFT, 17 runs (284 to 286 atoms): 9 to 20 s each on one shared H100.", "HSE06 relaxation in our DFT code, 4 runs (285 to 286 atoms): 322 to 441 s each on 16 vCPUs (AMD EPYC, Intel Xeon).", "HSE06 single point with a search for lower states in our DFT code, 4 runs (284 to 285 atoms): 33 to 42 s each on one H200.", "HSE06 relaxation in our DFT code, 4 runs (284 atoms): 13 to 27 s each on one H200.", "r²SCAN relaxation in our DFT code, 35 runs (285 to 286 atoms): 11 to 22 s each on one H100.", "r²SCAN single point with a search for lower states in our DFT code, 4 runs (285 to 286 atoms): 12 to 16 s each on one H100.", "HSE06 relaxation in our DFT code, 3 runs (285 atoms): 16 to 17 s each on one H100.", "HSE06 single point with a search for lower states in our DFT code, 2 runs (285 atoms): 36 to 40 s each on one H100.", "HISS single point with a search for lower states in our DFT code, 4 runs (284 to 285 atoms): 48 to 59 s each on one H200.", "TASK single point with a search for lower states in our DFT code, 4 runs (284 to 285 atoms): 135 to 330 s each on 16 vCPUs (AMD EPYC, Intel Xeon).", "HISS single point with a search for lower states in our DFT code, 2 runs (285 atoms): 51 to 59 s each on one H100.", "TASK single point with a search for lower states in our DFT code, 2 runs (285 atoms): 13 s each on one H100.", "r²SCAN displacements of hydrogen in our DFT code (285 atoms): 1,328 s on 16 vCPUs (Intel Xeon Platinum 8124M).", "HSE06 relaxation in our DFT code (286 atoms): 779 s on 32 vCPUs (Intel Xeon).", "HSE06 single point with a search for lower states in our DFT code, 3 runs (286 atoms): 722 to 866 s each on 32 vCPUs (AMD EPYC, Intel Xeon)."]}